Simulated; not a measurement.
{"series": "Guests making the same hops into vacancies of amorphous Ta₄N₅, in which only the guest changes", "guest": "Ag", "host": "amorphous Ta₄N₅", "what": "One Ag atom on a site of Ta, hopping into a vacancy of that site's element beside it. A real glass needn't diffuse by vacancies, which can close up, above all when it's warm.", "method": "Plane-wave PAW DFT in our DFT code, in neutral cells at the host's own lattice, with a Gaussian smearing of 0.1 eV and no vibrational terms. r²SCAN relaxed the atoms to about 0.025 eV/Å, and ran climbing-image elastic bands to 0.06, at the one k-point (¼, ¼, ¼) and without the program's default test that a top has only one unstable direction. Its energies are single points with a search for lower electronic states, on a shifted 2×2×2 mesh, with a smooth cutoff centred on 510 eV, and are extrapolated to no smearing. PBEsol and RPBE have the same structures, scaled to the host's volume in that functional, with no relaxation or search of their own, so a very low barrier can come out negative. They start from r²SCAN's state, or for a foreign guest from V to Ni afresh, with a moment on it.", "search": "The learned potential PET-MAD-S 1.6 tried 24 random vacancies, each with up to three of its nearest like atoms. 24 stayed open at both ends of a hop with a barrier, and each took its easiest such hop. r²SCAN ran 12 of them for the host's own atom, and these are among those that it confirmed. So they aren't a fair sample of all its sites, and probably favour that atom over a guest. A guest starts from that atom's band. The potential also relaxed three bowed paths for it, and r²SCAN ran the lowest that went another way, if that was about as low. Other neighbours' hops, and the vacancy's way back round the guest, weren't tried.", "definitions": "The substitution energy is that of exchanging a host atom for the guest, with both elements as reservoirs. It and the binding count from any lower state to which the host relaxed once its atom was put back (host_settled_by_eV). A vacancy's formation energy is against its own element too. The binding is positive where the guest makes the vacancy cheaper to form. The barrier is the path's top over its start. The activation over the host's own atom is the guest's barrier, less that atom's on the same hop and less the binding. An element's reference is its crystal, relaxed in each functional: face-centred cubic Ag; body-centred cubic Ta. A rate is (kT/h) exp(−barrier/kT), with that prefactor assumed, for a guest that is already at the start. It ignores the hop back, and so is no rate of diffusion. Neighbours lie within 0.45 Å of the sum of the two covalent radii. Charges and volumes are Bader's, and are null where the program warned of unstable basins at or beside the guest, and for Be, whose charges proved erratic. Moments are Hirshfeld's, and in a host that is otherwise no magnet a small one on the cell alone may be an artefact. atoms_near lists those within 3.6 Å of the guest, by their x, y and z from it in Å. band is at the one k-point, and gives each image's distance of the guest from its start in Å, and its energy in eV. Of the other bands, an unfinished one was usually stopped as too high, so its top is no saddle, and one to no well ends under 0.05 eV below its top. band's_warnings are the program's own codes. estimated_change_at_a_relaxed_volume_eV comes from the pressures and the bulk modulus, and isn't included in any value.", "lab_check": "This sort of host hasn't been checked. In metallic glasses, changes between guests in the main method's mean activation over the host's own atom missed those in measured activation energies of diffusion by 105% of their size.", "known_errors": "Sites differ, and one guest's barriers in one host scatter by a median 60% of their mean. A missed path leaves a barrier too high. Twice as many bowed paths from another seed moved 48 barriers by a mean of 0.000 eV (0.0% of their mean size). Going from the one k-point to the mesh moved 1309 barriers of voids and vacancies by a mean of 0.05 eV (5% of their mean size), and a 3×3×3 mesh then moved 16 voids' barriers by a mean of 0.02 eV (1% of their mean size). VASP's r²SCAN, on the same structures, differed from 23 barriers by a mean of 0.005 eV (0.5% of their mean size). The test of a top's order left 13 voids' barriers unchanged, 12 of them in metallic glasses. Three more, in trial cells of nitrides, gave no comparison, as the repeat found a lower start. No larger cell was tried.", "the_host": {"cells": "3 periodic cells with no surface, chosen from four or five for a low energy and no strong Bragg peak, though so small a cell can be partly ordered or demixed. Learned potentials quenched them from the melt (NEP89, under 1 GPa, at about 600 K/ps), with springs to keep hot anions from pairing. The learned PET-MAD-S 1.6 annealed each briefly and kept whichever of 330 or more local disturbances, swaps of unlike atoms among them, lowered it, and r²SCAN relaxed it to about zero stress. Such a glass can still settle further, and a deposited film can be more porous, less pure or crystalline.", "atoms_in_a_cell": {"N": 65, "Ta": 52}, "in_r²SCAN_without_spin": {"density_g_cm3": 12.26, "one_cell's_rough_bulk_modulus_GPa": 240, "states_at_the_Fermi_level_per_eV_and_atom": 0.22, "mean_Bader_charges_e": {"N": -1.66, "Ta": 2.08}}}, "over_the_hops": {"on_Ta_sites": {"substitution_energy_eV": {"count": 4, "mean": {"r²SCAN": 2.78, "PBEsol": 3.07, "RPBE": 2.7}, "r²SCAN's_range": [1.6, 3.82], "r²SCAN's_standard_error": 0.47, "methods'_agreement_beyond_0.05_eV": {"on_each_member's_sign": {"agree": 4, "disagree": 0}, "on_each_pair's_order": {"agree": 6, "disagree": 0}}}, "binding_to_the_vacancy_eV": {"count": 2, "mean": {"r²SCAN": -0.6, "PBEsol": -0.69, "RPBE": -0.47}, "r²SCAN's_range": [-0.68, -0.51], "r²SCAN's_standard_error": 0.08, "methods'_agreement_beyond_0.05_eV": {"on_each_member's_sign": {"agree": 2, "disagree": 0}, "on_each_pair's_order": {"agree": 1, "disagree": 0}}}, "barrier_eV": {"count": 1, "mean": {"r²SCAN": 1.34, "PBEsol": 1.23, "RPBE": 1.18}, "methods'_agreement_beyond_0.05_eV": {"on_each_member's_sign": {"agree": 1, "disagree": 0}}}, "activation_over_the_host's_own_atom_eV": {"count": 1, "mean": {"r²SCAN": 0.63, "PBEsol": 0.62, "RPBE": 0.39}, "methods'_agreement_beyond_0.05_eV": {"on_each_member's_sign": {"agree": 1, "disagree": 0}}}}}, "hops": [{"hop": 1, "cell": 1, "between_sites_of": "Ta", "no_barrier": "From both sites the guest relaxed to within 1 Å of one place, so it makes no hop between them.", "no_binding": "The guest's places with and without the vacancy are 1.7 Å apart, so the difference between two sites might count as binding.", "doubts": ["At the start, the guest lies over 1 Å from its place in the hop of the host's own atom."], "substitution_energy_eV": {"r²SCAN": 3.82, "PBEsol": 4.21, "RPBE": 3.69}, "barrier_of_the_host's_own_atom_eV": {"r²SCAN": 1.34, "PBEsol": 1.49, "RPBE": 1.34}, "vacancy's_formation_energy_with_no_guest_eV": {"PBEsol": 1.95, "RPBE": 0.97}, "in_r²SCAN": {"with_no_vacancy": {"distance_from_the_site_Å": 0.5, "neighbours": {"N": {"count": 5, "shortest_Å": 2.27, "mean_Å": 2.37}, "Ta": {"count": 7, "shortest_Å": 2.86, "mean_Å": 3.07}}, "charge_e": 0.44, "volume_Å³": 15.6, "moment_μB": 0.0}, "at_the_start": {"neighbours": {"N": {"count": 3, "shortest_Å": 2.02, "mean_Å": 2.21}, "Ta": {"count": 6, "shortest_Å": 2.93, "mean_Å": 3.27}}, "charge_e": 0.54, "volume_Å³": 17.3, "moment_μB": 0.0, "atoms_near": "N -0.33 1.66 -1.09; N 0.42 -1.49 1.49; N 0.35 -2.09 -1.27; N 1.52 1.64 1.53; Ta 1.37 0.01 2.59; Ta -1.45 -1.42 2.28; N -2.60 -1.62 0.03; N -2.44 0.17 1.86; Ta 1.63 -2.65 0.29; N -2.07 -0.29 -2.66; Ta -1.18 -3.16 -0.40; N 2.73 1.59 -1.26; N 2.99 -1.42 -0.82; N -1.40 2.89 1.31; Ta -0.69 1.33 -3.21; N -0.37 -0.05 3.53; Ta 1.07 2.99 -1.61; N 0.86 -0.24 -3.46"}}}, {"hop": 2, "cell": 1, "between_sites_of": "Ta", "no_barrier": "From both sites the guest relaxed to within 1 Å of one place, so it makes no hop between them.", "no_binding": "The guest's places with and without the vacancy are 1.7 Å apart, so the difference between two sites might count as binding.", "doubts": ["At the start, the guest lies over 1 Å from its place in the hop of the host's own atom."], "substitution_energy_eV": {"r²SCAN": 2.56, "PBEsol": 2.85, "RPBE": 2.4}, "barrier_of_the_host's_own_atom_eV": {"r²SCAN": 0.24, "PBEsol": 0.23, "RPBE": 0.36}, "vacancy's_formation_energy_with_no_guest_eV": {"r²SCAN": 3.36, "PBEsol": 3.97, "RPBE": 2.84}, "host_settled_by_eV": {"r²SCAN": 0.04}, "in_r²SCAN": {"with_no_vacancy": {"distance_from_the_site_Å": 0.7, "neighbours": {"N": {"count": 2, "shortest_Å": 2.22, "mean_Å": 2.32}, "Ta": {"count": 8, "shortest_Å": 2.63, "mean_Å": 3.11}}, "charge_e": -0.04, "volume_Å³": 17.9, "moment_μB": 0.0}, "at_the_start": {"neighbours": {"N": {"count": 4, "shortest_Å": 2.15, "mean_Å": 2.27}, "Ta": {"count": 5, "shortest_Å": 3.11, "mean_Å": 3.27}}, "charge_e": 0.56, "volume_Å³": 19.0, "moment_μB": 0.0, "atoms_near": "N -2.11 0.02 -0.44; N 1.68 1.17 0.82; N 0.90 -1.79 -0.96; N -0.27 -0.32 2.47; Ta -2.33 2.02 -0.40; Ta 1.07 1.12 2.72; Ta -2.00 -0.66 -2.37; N -0.90 0.87 -3.03; N 2.76 -1.40 1.41; Ta 2.33 -1.44 -2.06; Ta 3.47 0.30 0.58; N -1.18 -2.42 -2.34"}}}, {"hop": 3, "cell": 3, "between_sites_of": "Ta", "no_barrier": "From both sites the guest relaxed to within 1 Å of one place, so it makes no hop between them.", "substitution_energy_eV": {"r²SCAN": 3.15, "PBEsol": 3.34, "RPBE": 3.07}, "binding_to_the_vacancy_eV": {"r²SCAN": -0.51, "PBEsol": -0.58, "RPBE": -0.44}, "barrier_of_the_host's_own_atom_eV": {"r²SCAN": 0.69, "PBEsol": 0.67, "RPBE": 0.8}, "vacancy's_formation_energy_with_no_guest_eV": {"r²SCAN": 1.88, "PBEsol": 2.37, "RPBE": 1.44}, "in_r²SCAN": {"with_no_vacancy": {"distance_from_the_site_Å": 0.4, "neighbours": {"N": {"count": 4, "shortest_Å": 2.21, "mean_Å": 2.28}, "Ta": {"count": 7, "shortest_Å": 2.69, "mean_Å": 3.09}}, "charge_e": 0.39, "volume_Å³": 16.3, "moment_μB": 0.0}, "at_the_start": {"neighbours": {"N": {"count": 4, "shortest_Å": 2.24, "mean_Å": 2.33}, "Ta": {"count": 6, "shortest_Å": 2.96, "mean_Å": 3.14}}, "charge_e": 0.53, "volume_Å³": 17.2, "moment_μB": 0.0, "atoms_near": "N 1.36 0.72 -1.62; N -0.28 1.46 1.67; N -1.18 -2.06 0.33; N 1.08 -0.88 2.03; N -1.57 1.79 -1.26; Ta -0.19 1.22 -2.69; Ta 1.78 -1.08 -2.15; Ta 0.08 -2.46 1.85; Ta -2.76 -1.03 0.91; N 2.40 2.10 0.63; N 2.99 -1.26 -0.56; Ta 0.32 0.29 3.29; N 0.00 -0.93 -3.29; Ta -3.05 1.56 0.02"}}}, {"hop": 4, "cell": 3, "between_sites_of": "Ta", "left_the_site": "With no vacancy beside it, the guest slid 2.2 Å off the site.", "doubts": ["At the start, the guest lies over 1 Å from its place in the hop of the host's own atom.", "Some of these results are doubtful; see the notes after them."], "barrier_eV": {"r²SCAN": 1.34, "PBEsol": 1.23, "RPBE": 1.18}, "end_over_start_eV": {"r²SCAN": -0.33, "PBEsol": -0.33, "RPBE": -0.33}, "substitution_energy_eV": {"r²SCAN": 1.6, "PBEsol": 1.88, "RPBE": 1.62}, "binding_to_the_vacancy_eV": {"r²SCAN": -0.68, "PBEsol": -0.79, "RPBE": -0.49}, "activation_over_the_host's_own_atom_eV": {"r²SCAN": 0.63, "PBEsol": 0.62, "RPBE": 0.39}, "barrier_of_the_host's_own_atom_eV": {"r²SCAN": 1.38, "PBEsol": 1.4, "RPBE": 1.28}, "vacancy's_formation_energy_with_no_guest_eV": {"r²SCAN": 1.38, "PBEsol": 1.85, "RPBE": 1.02}, "log10_of_the_hop's_rate_per_s": {"100 °C": {"r²SCAN": -5.2, "PBEsol": -3.7, "RPBE": -3.0, "spread": 2.2}, "400 °C": {"r²SCAN": 3.1, "PBEsol": 4.0, "RPBE": 4.3, "spread": 1.2}}, "in_r²SCAN": {"with_no_vacancy": {"distance_from_the_site_Å": 2.2, "neighbours": {"N": {"count": 5, "shortest_Å": 2.3, "mean_Å": 2.47}, "Ta": {"count": 4, "shortest_Å": 2.83, "mean_Å": 3.01}}, "charge_e": 0.49, "volume_Å³": 17.5, "moment_μB": 0.0}, "at_the_start": {"neighbours": {"N": {"count": 4, "shortest_Å": 2.36, "mean_Å": 2.48}, "Ta": {"count": 4, "shortest_Å": 2.85, "mean_Å": 3.0}}, "charge_e": 0.49, "volume_Å³": 17.4, "moment_μB": 0.0, "atoms_near": "N 2.31 -0.15 0.43; N 0.63 2.12 -1.12; N -0.93 -1.00 -2.11; N -0.46 1.03 2.30; N -1.15 -2.24 0.77; N -2.42 1.13 -0.93; Ta -1.41 -0.89 2.31; Ta 2.38 1.71 -0.03; Ta -0.36 -2.71 -1.29; N 1.62 -2.52 -1.13; Ta -1.11 2.07 -2.18"}, "at_the_top": {"neighbours": {"N": {"count": 4, "shortest_Å": 2.02, "mean_Å": 2.22}, "Ta": {"count": 7, "shortest_Å": 2.7, "mean_Å": 3.13}}, "charge_e": 0.55, "volume_Å³": 15.5, "moment_μB": 0.0, "atoms_near": "N 1.38 1.09 1.01; N -1.06 -0.85 1.68; N -0.75 -1.68 -1.20; N 0.09 0.72 -2.39; Ta -2.43 -1.17 0.16; Ta 1.98 1.34 -1.35; N 2.31 -0.69 -1.60; Ta 0.69 -1.38 -2.56; N -2.74 1.05 -0.57; Ta 0.53 1.09 2.89; N -1.28 1.81 2.24; N 0.90 2.97 -0.77; Ta -1.90 0.57 -2.52; N 1.36 -2.67 1.73; Ta 3.08 0.26 1.70; N 1.73 -0.59 3.02; Ta -0.03 -1.89 3.06"}, "moving_most_across_the_top": "the guest", "at_the_end": {"neighbours": {"N": {"count": 2, "shortest_Å": 2.07, "mean_Å": 2.1}, "Ta": {"count": 7, "shortest_Å": 2.86, "mean_Å": 3.22}}, "charge_e": 0.45, "volume_Å³": 17.1, "moment_μB": 0.0}, "jump_Å": 6.26, "neighbours_left_behind": 8, "other_atoms_that_moved_over_1_Å": [], "band": [[0.0, 0.0], [1.0, 0.31], [2.0, 0.45], [2.8, 0.86], [3.8, 1.3], [4.7, 0.75], [5.5, -0.02], [6.3, -0.31]], "other_bands'_tops_eV": ["1.30"], "moved_with_spin": false, "rise_in_the_cell's_pressure_from_start_to_top_GPa": 1.47, "estimated_change_at_a_relaxed_volume_eV": {"barrier": -0.08}}, "notes_on_the_results": {"doubts": ["At the end, the guest lies over 1 Å from its place in the hop of the host's own atom."]}}], "run_times": ["r²SCAN relaxations and elastic bands in our DFT code, for a hop into a vacancy, 8 runs (116 atoms): 19 to 61 s each on one H200.", "searches for lower electronic states, and single points in r²SCAN, PBEsol and RPBE, in our DFT code, 14 runs (116 to 117 atoms): 41 to 170 s each on one H200.", "a search for paths on the learned potential PET-MAD-S 1.6, 4 runs (116 atoms): 77 to 902 s each on 4 vCPUs (AMD EPYC).", "r²SCAN relaxations in our DFT code, of a guest on the host's site, 4 runs (117 atoms): 301 to 469 s each on 8 vCPUs (AMD EPYC, Intel Xeon).", "r²SCAN relaxation of an element's crystal in our DFT code, 2 runs (1 atoms): 8 to 11 s each on 8 vCPUs (AMD EPYC).", "PBEsol relaxation of an element's crystal in our DFT code, 2 runs (1 atoms): 6 to 8 s each on 8 vCPUs (AMD EPYC).", "RPBE relaxation of an element's crystal in our DFT code, 2 runs (1 atoms): 7 to 9 s each on 8 vCPUs (AMD EPYC).", "searches for lower electronic states, and single points in r²SCAN, PBEsol and RPBE, in our DFT code, 2 runs (117 atoms): 46 to 49 s each on one H100."]}